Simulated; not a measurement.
{"formula": "LaY2Ag", "space_group": "P4mm", "property": "magnetic ground state among collinear orders", "method": {"name": "r²SCAN", "program": "dft", "known_error": "On metals with no moment on V to Ni or in an f shell in our tests, it told rightly whether a magnet has a net moment or is an antiferromagnet in 4 of 7, gave moments to 7 of 18 that have no magnetic order, and made weak magnets' moments several times too large. Its competing phases and elements may have used any of our builds. Put on one zero, their energies agreed within 0.13 meV per atom in nine of ten, but about one magnetic run in fifty ended in another state."}, "notes": ["The moments are spins alone, and a site's is that within a sphere whose radius is about 0.4 of its atom's shortest bond.", "A label such as Y1 counts that element's sites, in the structure's order.", "r²SCAN can give a metal moments that are too large, or that the real one lacks, and can choose the wrong order."], "caution": "Some of these results are doubtful; see the notes after them.", "values": {"magnetic_order": "antiferromagnetic", "kind_of_order_is_decided_in_this_method": true, "net_moment_μB_per_formula_unit": 0.0, "site_moments_μB": {"La": [0.37, -0.37], "Y1": [0.26, -0.26]}, "list_of_orders": [{"order": "the ground state's order (spins opposed in none of the La–La pairs at 3.70 Å, none of the La–Y1 pairs at 3.76 Å and all at 5.22 Å)", "energy_meV_per_magnetic_atom": -2.2}, {"order": "parallel spins (0.2 to 0.6 μB on Y)", "energy_meV_per_magnetic_atom": 0}, {"order": "spins opposed in half of the La–La pairs at 3.70 Å, none of the La–Y1 pairs at 3.76 Å and none at 5.22 Å (0.2 μB on La and 0.1 μB on Y)", "energy_meV_per_magnetic_atom": 7.4}, {"order": "La opposed to Y (spins opposed in none of the La–La pairs at 3.70 Å, all of the La–Y1 pairs at 3.76 Å, all at 5.22 Å and none of the Y1–Y2 pairs at 7.02 Å) (0.2 μB on La)", "energy_meV_per_magnetic_atom": 16.2}]}, "structure": {"cell": {"a": 3.726, "c": 8.681}, "sites": [["La", "1a", 0, 0, 0], ["Y", "1a", 0, 0, 0.4303], ["Y", "1b", 0.5, 0.5, 0.7059], ["Ag", "1b", 0.5, 0.5, 0.2419]], "relaxed_in": "r²SCAN", "starting_structure": "a calculated one from the Alexandria database"}, "ground_state": {"method": "r²SCAN", "program": "dft", "energy_above_hull_meV_per_atom": 42}, "notes_on_the_results": {"notes": ["By their coarse meshes of k-points, the list's energies can be several meV off.", "Spins are parallel out to 3.74 Å, and opposed in all of the La–Y1 pairs at 4.95 Å and in none of the La–La pairs at 5.27 Å. The spins form (001) layers 3.7 to 4.9 Å apart, two up and two down.", "This is the lowest state found from 17 collinear starts. The list's distances and energies, per magnetic atom, are from rougher runs with fewer k-points, on the structure relaxed from parallel spins. With the two compared states relaxed and with the full k-points, this state lies 19.5 meV per magnetic atom below parallel spins. The list leaves out further states, from +11.8 up. The atoms that count as magnetic here are all of the La and half of the Y.", "This order ends lower than in the list, after a relaxation that strains the crystal by up to 3.4% and shifts atoms by up to 0.07 Å."]}}